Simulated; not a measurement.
{"formula": "Bi2NiMnO6", "space_group": "R3", "property": "relaxed structure and formation energy", "method": {"name": "r²SCAN+U (U = 2.4 eV on Ni and 1.7 eV on Mn)", "program": "dft", "known_error": "On oxides and halides with a U in our tests, it missed measured formation enthalpies by 0.03 eV per atom and volumes by 1% on average. Its competing phases and elements may have used any of our builds. Put on one zero, their energies agreed within 0.13 meV per atom in nine of ten, but about one magnetic run in fifty ended in another state."}, "notes": ["A learned potential took the relaxation's first steps, and DFT finished it. No distortion of lower symmetry was looked for, except any that an order of spins or orbitals brings, so the crystal may be unstable against one.", "The values with spin–orbit coupling rest on a further run, with no atom moved and the spins started along c. All the others leave it out. In our tests on four compounds of Pb, formation energies lay 0.12 eV per atom below measured enthalpies on average without the coupling, and 0.03 below with it.", "The hull is built from a list of measured and predicted phases of these elements, in the same method. Most of those were relaxed by a learned potential and then loosely by DFT, which in a few left the potential's cell as it was.", "The energies of the metals with a U, and of O₂, F₂ and Cl₂, each have a shift that is fitted to measured formation enthalpies.", "A label such as Bi1 counts that element's sites, in the structure's order.", "The formation energy is relative to rhombohedral Bi, Ni's fitted energy, Mn's fitted energy and O₂'s fitted energy.", "In our tests on oxides, the gap in r²SCAN with a U missed measured ones by 0.5 eV on average, and was about as often too wide as too narrow.", "r²SCAN+U can choose the wrong magnetic order, or give one to a crystal that really has none."], "caution": "Some of these results are doubtful; see the notes after them.", "values": {"formation_energy_eV_per_atom": -1.496, "energy_above_hull_meV_per_atom": 17, "band_gap_eV": 1.31, "gap_is_direct": false, "least_direct_gap_eV": 1.42, "density_g_per_cm3": 8.8, "volume_Å3_per_atom": 11.85, "magnetic_order": "ferromagnetic", "kind_of_order_is_decided_in_this_method": true, "net_moment_μB_per_formula_unit": 5.0, "formation_energy_with_spin_orbit_eV_per_atom": -1.4, "band_gap_with_spin_orbit_eV": 1.25, "dimensions_of_bonding": 3, "is_polar": true, "nearest_neighbours_Å": {"Mn–O": 1.91, "Ni–O": 2.02, "Bi–O": 2.32}, "neighbours": {"Bi1": "6 O (3 at 2.34 and 3 at 2.44 Å)", "Bi2": "6 O (3 at 2.32 and 3 at 2.47 Å)", "Ni": "6 O (3 at 2.02 and 3 at 2.10 Å) [NiO₆ octahedron, angles 84 to 99°]", "Mn": "6 O (3 at 1.91 and 3 at 1.93 Å) [MnO₆ octahedron, angles 85 to 96°]", "O1": "1 Mn at 1.91 Å, 1 Ni at 2.10 Å and 2 Bi at 2.34 and 2.47 Å", "O2": "1 Mn at 1.93 Å, 1 Ni at 2.02 Å (Mn–O–Ni 156°) and 2 Bi at 2.32 and 2.44 Å"}, "shortest_distances_of_other_pairs_Å": {"Bi–Mn": 2.99, "Bi–Ni": 3.04, "Ni–Mn": 3.86, "Bi–Bi": 3.89}, "lowest_mixture_of_other_formulas": [{"formula": "Bi2O3", "space_group": "P2_1/c", "share_of_atoms": 0.5, "formation_energy_eV_per_atom": -1.373, "structure_is_from": "the Materials Project"}, {"formula": "NiMnO3", "space_group": "R-3", "share_of_atoms": 0.5, "formation_energy_eV_per_atom": -1.655, "structure_is_from": "the Materials Project"}], "energy_above_that_mixture_meV_per_atom": 17}, "measured": ["Measured on Bi2NiMnO6 (monoclinic double perovskite, C2): saturation moment per atom 0.41 μB (ceramic, 5 K, magnetic hysteresis loop).", "Measured on Bi2NiMnO6 (C2): saturation moment per atom 0.4 μB (bulk).", "Measured on Bi2NiMnO6 (monoclinic rock-salt ordered double perovskite, C2): saturation moment per atom 0.41 μB (ceramic, 5 K, SQUID magnetometry)."], "structure": {"cell": {"a": 5.507, "c": 13.533}, "sites": [["Bi", "3a", 0, 0, 0], ["Bi", "3a", 0, 0, 0.4987], ["Ni", "3a", 0, 0, 0.2246], ["Mn", "3a", 0, 0, 0.7196], ["O", "9b", 0.1052, 0.336, 0.7921], ["O", "9b", 0.1132, 0.7511, 0.2964]], "relaxed_in": "r²SCAN+U (U = 2.4 eV on Ni and 1.7 eV on Mn)", "before_relaxation": {"source": "a calculated one from the Open Quantum Materials Database", "space_group": "R3", "cell": {"a": 5.498, "c": 13.364}, "sites": [["Bi", "3a", 0, 0, 0], ["Bi", "3a", 0, 0, 0.4986], ["Ni", "3a", 0, 0, 0.2289], ["Mn", "3a", 0, 0, 0.7251], ["O", "9b", 0.1037, 0.3373, 0.7992], ["O", "9b", 0.1101, 0.7522, 0.3015]]}}, "notes_on_the_results": {"notes": ["Through its 6 O, Bi1 shares a face with 1 Ni, edges with 3 Mn, and corners with 6 Bi (Bi–O–Bi 108 to 110°) and 3 Ni. Through its 6 O, Bi2 shares a face with 1 Mn, edges with 3 Ni, and corners with 6 Bi (Bi–O–Bi 108 to 110°) and 3 Mn. Through its 6 O, Ni shares a face with 1 Bi, edges with 3 Bi, and corners with 3 Bi and 6 Mn. Through its 6 O, Mn shares a face with 1 Bi, edges with 3 Bi, and corners with 3 Bi and 6 Ni.", "Another structure of this formula, one from the Materials Project in space group C2/c, lies 3 meV per atom below the crystal, which counts as a tie, and has nearly the same volume.", "The gap depends on the magnetic order: on the k-points of the final runs in r²SCAN+U, an order with opposed spins at +17.9 meV per Ni or Mn atom has a gap about 0.3 eV wider than the given order's.", "Occupations of the d shells' natural orbitals, out of 1 for each spin, with U = 1.7 eV on Mn and 2.4 eV on Ni: Ni, majority 1.00 × 3, 0.98 × 2 and minority 0.99 × 3, 0.15 × 2; Mn, majority 0.99 × 3, 0.52 × 2 and minority 0.29 × 2, 0.12 × 3.", "The band gap is indirect, from a point near k = (0.17, 0.06, 1.44) to the zone-boundary point k = (0, 0.5, 1). Both edges of the gap belong to the majority spin. The least direct gap within one spin lies at the zone-boundary point k = (0, 0.5, 1). Here k is in the reciprocal axes of the conventional cell."]}, "run_times": {"relaxation_and_ground_state": ["The learned potential PET-OMat, first guess at the structure, which DFT may not use (10 atoms): 8 s on 4 vCPUs (Intel Xeon).", "r²SCAN+U single point, 6 runs (spin-polarised): from 8 s (10 atoms, 4×4×4 k-mesh, light settings) to 30 s (10 atoms, 7×7×7 k-mesh) on 4 vCPUs (AMD EPYC), summing to 82 s.", "r²SCAN+U single point, 8 runs (spin-polarised): from 7 s (20 atoms, 32 k-points, light settings) to 2.5 min (40 atoms, 128 k-points) on 16 vCPUs (AMD EPYC), summing to 4.3 min.", "r²SCAN+U relaxation (10 atoms, 4×4×4 k-mesh, spin-polarised, 6 steps): 17 s on 4 vCPUs (AMD EPYC).", "r²SCAN+U relaxation, 3 runs (spin-polarised): from 20 s (20 atoms, 36 k-points, 6 steps) to 51 s (40 atoms, 16 k-points, 5 steps) on 16 vCPUs (AMD EPYC), summing to 92 s.", "r²SCAN+U single point (10 atoms, 4×4×4 k-mesh, light settings): 9 s on 4 vCPUs (AMD EPYC).", "r²SCAN+U single point with band energies, 2 runs (10 atoms, 8×8×8 k-mesh, spin-polarised): 15 s (bands at 28 k-points) and 22 s (bands at 89 k-points) on 16 vCPUs (AMD EPYC).", "r²SCAN+U single point with band energies (10 atoms, 4×4×4 k-mesh, bands at 15 k-points, spin-polarised): 16 s on 4 vCPUs (AMD EPYC).", "r²SCAN+U+SOC single point with band energies (10 atoms, 4×4×4 k-mesh, bands at 15 k-points): 14 s on 16 vCPUs (AMD EPYC).", "Together these used 1.9 vCPU-hours."]}}